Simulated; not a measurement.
{"series": "Crystals of M(C5F5)(C5H5) (C5F5 is Fc1c(F)c(F)[c-](F)c1F; C5H5 is c1cc[cH-]c1)", "what_changes": "the metal M, or the crystal's form", "about": "These values are gathered from the members' own records, and the series may have further members that aren't given here. A pair of members is compared in the methods that have both. The methods disagree on it if two put it in opposite orders, each by more than any stated margin, and it's otherwise too close to tell if one is within that margin. Signs are counted likewise. A percentage is null where the mean size is within the margin. Agreement between methods doesn't show that they're right.", "quantities": [{"quantity": "the static energy of sublimation, in kJ/mol", "methods_and_checks": ["Plane-wave PAW DFT in VASP 6.6.1, at 520 eV, without spin–orbit coupling. rev-vdW-DF2 relaxed the crystal, with its cell and in its starting symmetry unless a mode at Γ proved clearly unstable, and the free molecule. r²SCAN-D4, r²SCAN+rVV10 and, in all but the dearest crystals, PBE0-D4 are single points on those structures. The compound is taken to stay this crystal and to evaporate whole: melting, other crystal forms, the loss of a ligand and decomposition weren't calculated, so a value doesn't show that it can be sublimed. In a check against measurements, rev-vdW-DF2 met our marks for enthalpies and temperatures, but missed our mark for changes between like compounds. They're mostly halides, carbonyls, cyclopentadienyls and β-diketonates, with no amide or alkoxide. Some vibrations, single points and gases' shapes were redone after its first scores. On 69 measured crystals the enthalpy's mean error was 13% in rev-vdW-DF2, 13% in r²SCAN-D4, 19% in r²SCAN+rVV10 and 11% in PBE0-D4, with biases of +8%, +3%, +17% and +3%. Part of that is the measurements', as two of one compound differ by 13% on average, in the 39 that have several. In rev-vdW-DF2 the change between 92 like pairs was off by 14 kJ/mol (81% of its mean size), with the right sign in 40 of the 53 changes of 10 kJ/mol or more. On 29, the kelvins at which a measured pressure is reached were off by 8%, 12%, 8% and 12%, in that order of methods, and the pressures by a mean 1.0, 1.6, 1.0 and 1.7 powers of ten. For the 16 metal-organics, hypothetical packings included, log10 of the calculated pressure over the measured one averaged +1.2, +1.9, +0.1 and +2.4, and 9 M(acac)3's entropies of sublimation were 12 to 20% too high, which r²SCAN+rVV10's high enthalpies offset. Hypothetical packings were off by 24% in 25 enthalpies and 15% in 6 temperatures, in rev-vdW-DF2. The worst temperature, ZrBr4's, was off by -44%."], "members": [{"member": "Fe(C5F5)(C5H5) in P2_1/m, COD 4123184", "rev-vdW-DF2": 80.2, "r²SCAN-D4": 74.3, "r²SCAN+rVV10": 90.4, "PBE0-D4": 67.6}, {"member": "Ru(C5F5)(C5H5) in P2_1/m, hypothetical, packed as its analogue in COD 4123184", "rev-vdW-DF2": 84.1, "r²SCAN-D4": 78.7, "r²SCAN+rVV10": 95.9, "PBE0-D4": 71.7}], "agreement": {"margin": 2.0, "all methods": {"on_each_member's_sign": {"agree": 2, "disagree": 0}, "on_each_pair's_order": {"agree": 1, "disagree": 0}}, "r²SCAN-D4 against rev-vdW-DF2": {"on_each_member's_sign": {"agree": 2, "disagree": 0}, "on_each_pair's_order": {"agree": 1, "disagree": 0}, "mean_difference": -5.65, "mean_absolute_difference_as_percent_of_the_mean_size": 6.9, "mean_absolute_difference_in_changes_between_members_as_percent_of_their_mean_size": 12.8}, "r²SCAN+rVV10 against rev-vdW-DF2": {"on_each_member's_sign": {"agree": 2, "disagree": 0}, "on_each_pair's_order": {"agree": 1, "disagree": 0}, "mean_difference": 11.0, "mean_absolute_difference_as_percent_of_the_mean_size": 13.4, "mean_absolute_difference_in_changes_between_members_as_percent_of_their_mean_size": 41.0}, "PBE0-D4 against rev-vdW-DF2": {"on_each_member's_sign": {"agree": 2, "disagree": 0}, "on_each_pair's_order": {"agree": 1, "disagree": 0}, "mean_difference": -12.5, "mean_absolute_difference_as_percent_of_the_mean_size": 15.2, "mean_absolute_difference_in_changes_between_members_as_percent_of_their_mean_size": 5.1}}}, {"quantity": "the temperature at which the crystal's vapour pressure is 133 Pa, in K", "methods_and_checks": ["Plane-wave PAW DFT in VASP 6.6.1, at 520 eV, without spin–orbit coupling. rev-vdW-DF2 relaxed the crystal, with its cell and in its starting symmetry unless a mode at Γ proved clearly unstable, and the free molecule. r²SCAN-D4, r²SCAN+rVV10 and, in all but the dearest crystals, PBE0-D4 are single points on those structures. The compound is taken to stay this crystal and to evaporate whole: melting, other crystal forms, the loss of a ligand and decomposition weren't calculated, so a value doesn't show that it can be sublimed. Every method shares rev-vdW-DF2's harmonic vibrations. The crystal has no thermal expansion or disorder, which overstates the entropy of sublimation and the pressure. The gas is ideal, with one conformer and any mirror image. Above its melting point the real pressure is the liquid's, which is lower. In a check against measurements, rev-vdW-DF2 met our marks for enthalpies and temperatures, but missed our mark for changes between like compounds. They're mostly halides, carbonyls, cyclopentadienyls and β-diketonates, with no amide or alkoxide. Some vibrations, single points and gases' shapes were redone after its first scores. On 69 measured crystals the enthalpy's mean error was 13% in rev-vdW-DF2, 13% in r²SCAN-D4, 19% in r²SCAN+rVV10 and 11% in PBE0-D4, with biases of +8%, +3%, +17% and +3%. Part of that is the measurements', as two of one compound differ by 13% on average, in the 39 that have several. In rev-vdW-DF2 the change between 92 like pairs was off by 14 kJ/mol (81% of its mean size), with the right sign in 40 of the 53 changes of 10 kJ/mol or more. On 29, the kelvins at which a measured pressure is reached were off by 8%, 12%, 8% and 12%, in that order of methods, and the pressures by a mean 1.0, 1.6, 1.0 and 1.7 powers of ten. For the 16 metal-organics, hypothetical packings included, log10 of the calculated pressure over the measured one averaged +1.2, +1.9, +0.1 and +2.4, and 9 M(acac)3's entropies of sublimation were 12 to 20% too high, which r²SCAN+rVV10's high enthalpies offset. Hypothetical packings were off by 24% in 25 enthalpies and 15% in 6 temperatures, in rev-vdW-DF2. The worst temperature, ZrBr4's, was off by -44%."], "members": [{"member": "Fe(C5F5)(C5H5) in P2_1/m, COD 4123184", "rev-vdW-DF2": 320.0, "r²SCAN-D4": 295.0, "r²SCAN+rVV10": 364.0, "PBE0-D4": 267.0}, {"member": "Ru(C5F5)(C5H5) in P2_1/m, hypothetical, packed as its analogue in COD 4123184", "rev-vdW-DF2": 327.0, "r²SCAN-D4": 305.0, "r²SCAN+rVV10": 377.0, "PBE0-D4": 276.0}], "agreement": {"margin": 5.0, "all methods": {"on_each_member's_sign": {"agree": 2, "disagree": 0}, "on_each_pair's_order": {"agree": 1, "disagree": 0}}, "r²SCAN-D4 against rev-vdW-DF2": {"on_each_member's_sign": {"agree": 2, "disagree": 0}, "on_each_pair's_order": {"agree": 1, "disagree": 0}, "mean_difference": -23.5, "mean_absolute_difference_as_percent_of_the_mean_size": 7.3, "mean_absolute_difference_in_changes_between_members_as_percent_of_their_mean_size": 42.9}, "r²SCAN+rVV10 against rev-vdW-DF2": {"on_each_member's_sign": {"agree": 2, "disagree": 0}, "on_each_pair's_order": {"agree": 1, "disagree": 0}, "mean_difference": 47.0, "mean_absolute_difference_as_percent_of_the_mean_size": 14.5, "mean_absolute_difference_in_changes_between_members_as_percent_of_their_mean_size": 85.7}, "PBE0-D4 against rev-vdW-DF2": {"on_each_member's_sign": {"agree": 2, "disagree": 0}, "on_each_pair's_order": {"agree": 1, "disagree": 0}, "mean_difference": -52.0, "mean_absolute_difference_as_percent_of_the_mean_size": 16.1, "mean_absolute_difference_in_changes_between_members_as_percent_of_their_mean_size": 28.6}}}]}